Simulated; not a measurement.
{"formula": "Mg3ZnSe4", "space_group": "P-43m", "property": "band gap", "method": {"name": "HSE06, without phonons or spin–orbit coupling, but for the values that name the coupling", "program": "dft", "known_error": "In our tests on 150 semiconductors to which it gave 1 to 4 eV, HSE06 missed the measured gap by 0.3 eV on average, and was up to about 1 eV too narrow in ionic ones."}, "notes": ["The change that spin–orbit coupling makes to the gap is from HSE06 made self-consistent with it.", "In our tests on 16 gaps under 4 eV, HSE06 with the coupling was 0.2 eV narrower than measured on average, and it can be 1 eV narrower in an ionic crystal."], "structure": {"cell": {"a": 5.856}, "sites": [["Mg", "3c", 0, 0.5, 0.5], ["Zn", "1a", 0, 0, 0], ["Se", "4e", 0.2436, 0.2436, 0.2436]], "relaxed_in": "r²SCAN+rVV10", "starting_structure": "a calculated one from the Alexandria database"}, "values": {"band_gap_eV": 3.25, "gap_type": "direct", "valence_top_at": "Γ", "conduction_bottom_at": "Γ", "least_direct_gap_eV": 3.25, "band_gap_with_spin_orbit_eV": 3.12, "least_direct_gap_with_spin_orbit_eV": 3.12}, "ground_state": {"method": "r²SCAN+rVV10", "program": "dft", "energy_above_hull_meV_per_atom": 31, "band_gap_eV": 2.79, "magnetic_order": "none"}, "run_times": {"this_property": ["HSE06 single point (8 atoms, 54 k-points): 9 s on 16 vCPUs (AMD EPYC).", "r²SCAN+SOC single point with band energies (8 atoms, 32 k-points, with a search for the band edges): 28 s on 16 vCPUs (AMD EPYC).", "HSE06+SOC single point (8 atoms, 54 k-points): 57 s on 16 vCPUs (AMD EPYC).", "r²SCAN single point, 2 runs (8 atoms): 3 s (54 k-points) and 5 s (256 k-points) on 4 vCPUs (AMD EPYC).", "r²SCAN single point with band energies, 2 runs (8 atoms, 54 k-points): 4 s (bands at 2 k-points) and 7 s (bands at 19 k-points) on 4 vCPUs (AMD EPYC).", "Together these used 26 vCPU-minutes."]}}